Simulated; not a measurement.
{"formula": "Y2MgCu16", "space_group": "R3m", "property": "electric field gradients and quadrupole couplings", "method": {"name": "r²SCAN", "program": "dft", "known_error": "In our tests on 74 crystals, 83 quadrupole couplings of various elements lay typically 10% from the measured ones, and within 25% four times in five, though small ones can be far off."}, "notes": ["The gradients are for atoms at rest. Vzz is the tensor's principal value of largest size. A coupling is the size of eQVzz/h, for the isotope's tabulated quadrupole moment Q (Stone, IAEA, INDC(NDS)-0833, 2021). A site's number counts its element's sites in the structure's order."], "caution": "Some of these results are doubtful; see the notes after them.", "values": {"sites": {"Y1": {"Vzz_1e21_V_per_m2": 0.84, "asymmetry": 0.0}, "Y2": {"Vzz_1e21_V_per_m2": 2.73, "asymmetry": 0.0}, "Mg": {"Vzz_1e21_V_per_m2": 0.69, "asymmetry": 0.0, "isotope": "25Mg", "quadrupole_coupling_size_MHz": 3.33, "highest_NQR_line_MHz": 0.998}, "Cu1": {"Vzz_1e21_V_per_m2": 4.89, "asymmetry": 0.0, "Vzz_axis": "along c (towards a neighbouring Mg)", "isotope": "63Cu", "quadrupole_coupling_size_MHz": 26.0, "highest_NQR_line_MHz": 13.0}, "Cu2": {"Vzz_1e21_V_per_m2": -4.03, "asymmetry": 0.75, "Vzz_axis": "at right angles to c", "isotope": "63Cu", "quadrupole_coupling_size_MHz": 21.4, "highest_NQR_line_MHz": 11.7}, "Cu3": {"Vzz_1e21_V_per_m2": -3.49, "asymmetry": 0.4, "Vzz_axis": "at right angles to c", "isotope": "63Cu", "quadrupole_coupling_size_MHz": 18.5, "highest_NQR_line_MHz": 9.52}, "Cu4": {"Vzz_1e21_V_per_m2": 2.49, "asymmetry": 0.58, "Vzz_axis": "at right angles to c", "isotope": "63Cu", "quadrupole_coupling_size_MHz": 13.2, "highest_NQR_line_MHz": 6.98}, "Cu5": {"Vzz_1e21_V_per_m2": -3.65, "asymmetry": 0.14, "Vzz_axis": "at 22° to its shortest bond (to Cu)", "isotope": "63Cu", "quadrupole_coupling_size_MHz": 19.4, "highest_NQR_line_MHz": 9.73}}}, "structure": {"cell": {"a": 8.503, "c": 12.481}, "sites": [["Y", "3a", 0, 0, 0], ["Y", "3a", 0, 0, 0.3058], ["Mg", "3a", 0, 0, 0.5664], ["Cu", "3a", 0, 0, 0.7657], ["Cu", "9b", 0.1652, 0.8348, 0.1468], ["Cu", "9b", 0.1662, 0.8338, 0.8368], ["Cu", "9b", 0.1686, 0.8314, 0.4923], ["Cu", "18c", -0.0001, 0.2995, 0.6599]], "relaxed_in": "r²SCAN", "starting_structure": "a calculated one from the Alexandria database"}, "ground_state": {"method": "r²SCAN", "program": "dft", "energy_above_hull_meV_per_atom": 18, "magnetic_order": "none"}, "notes_on_the_results": {"notes": ["By Löwdin's projections, Cu1's d orbitals hold 9.81 electrons, and dxy + dx²−y² − (dxz + dyz)/2 − dz² is +0.01, with z along the axis of Vzz; Cu2's d orbitals hold 9.77 electrons, and dxy + dx²−y² − (dxz + dyz)/2 − dz² is +0.01, with z along the axis of Vzz; Cu5's d orbitals hold 9.78 electrons, and dxy + dx²−y² − (dxz + dyz)/2 − dz² is +0.01, with z along the axis of Vzz. These counts move charge from anions to cations, so they compare only between sites with like neighbours, and to about 0.03 electron. A positive imbalance makes Vzz more positive, but uneven p orbitals, which aren't counted, often outweigh it.", "At Y1, Y2 and Mg, a coarser mesh of k-points may change the gradient by up to a quarter, or by 0.04 × 10²¹ V/m² where it is small."]}, "run_times": {"this_property": ["r²SCAN single point with electric field gradients, 2 runs (19 atoms): 24 s (400 k-points) and 58 s (864 k-points) on 16 vCPUs (AMD EPYC).", "r²SCAN single point (19 atoms, 400 k-points): 34 s on 16 vCPUs (AMD EPYC).", "Together these used 31 vCPU-minutes."]}}